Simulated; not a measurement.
{"formula": "GaCr3Se5", "space_group": "C2/m", "property": "magnetic ordering temperature, exchange couplings and magnons", "method": {"name": "r²SCAN fit to collinear orders' energies, with a classical Monte Carlo", "program": "The DFT code and UppASD 6.0.2", "known_error": "On insulators in our tests, it came within a quarter of the measured ordering temperature for 8 of 17, and was mostly too high."}, "notes": ["The couplings are from the energies of collinear orders, with the relaxed crystal held. 22 runs were made, in cells of up to 36 atoms. The k-meshes have 24 to 60 points.", "The Curie–Weiss temperature is much rougher than an ordering temperature, and can have the wrong sign where couplings compete.", "A coupling's neighbours are the number of such pairs that an atom of its first site has, on average.", "With the same couplings, quantum spins S would have mean-field and Curie–Weiss temperatures (S + 1)/S times as large as these classical ones.", "For Cr, Mn, Fe and Ni, r²SCAN's couplings are about 1.2 to 2.2 times too strong (judging by Alaei et al., arXiv:2504.15764). Classical spins order too low, which partly hides that in the temperature.", "An element's sites are numbered as they come in the structure.", "The remaining notes are on the crystal's structure and ground state.", "r²SCAN can choose the wrong magnetic order, or give one to a crystal that really has none."], "caution": "Some of these results are doubtful; see the notes after them.", "values": {"curie_temperature_K": null, "mean_field_temperature_K": 265, "curie_weiss_temperature_K": 225, "model_keeps_the_order": true, "magnon_bandwidth_meV": null, "mean_spins_with_what_they_induce_μB": {"Cr1": 3.0, "Cr2": 3.0, "Cr3": 3.0, "Cr4": 3.0}, "chief_couplings": [{"pair": "Cr3–Cr4", "distance_Å": 3.12, "neighbours": 1, "J_meV": 4.8}, {"pair": "Cr3–Cr4", "distance_Å": 6.46, "neighbours": 2, "J_meV": 0.3}, {"pair": "Cr3–Cr4", "distance_Å": 6.68, "neighbours": 1, "J_meV": 1.2}, {"pair": "Cr2–Cr4", "distance_Å": 3.55, "neighbours": 4, "J_meV": 6.9}, {"pair": "Cr3–Cr3", "distance_Å": 3.63, "neighbours": 2, "J_meV": 14.1}, {"pair": "Cr3–Cr3", "distance_Å": 3.66, "neighbours": 2, "J_meV": 16.4}, {"pair": "Cr1–Cr1", "distance_Å": 3.66, "neighbours": 2, "J_meV": -3.2}, {"pair": "Cr2–Cr2", "distance_Å": 3.66, "neighbours": 2, "J_meV": -7.0}, {"pair": "Cr4–Cr4", "distance_Å": 3.66, "neighbours": 2, "J_meV": 21.0}, {"pair": "Cr4–Cr4", "distance_Å": 6.08, "neighbours": 1, "J_meV": -8.9}, {"pair": "Cr1–Cr4", "distance_Å": 3.82, "neighbours": 4, "J_meV": 8.5}, {"pair": "Cr2–Cr3", "distance_Å": 4.62, "neighbours": 4, "J_meV": 1.3}, {"pair": "Cr1–Cr3", "distance_Å": 4.63, "neighbours": 4, "J_meV": 3.1}, {"pair": "Cr1–Cr3", "distance_Å": 6.17, "neighbours": 2, "J_meV": 1.6}, {"pair": "Cr1–Cr2", "distance_Å": 6.36, "neighbours": 2, "J_meV": -2.2}]}, "structure": {"cell": {"a": 20.248, "b": 3.657, "c": 12.726, "beta": 121.9}, "sites": [["Ga", "4i", 0.2152, 0, 0.2733], ["Cr", "2a", 0, 0, 0], ["Cr", "2c", 0, 0, 0.5], ["Cr", "4i", 0.3363, 0, 0.1131], ["Cr", "4i", 0.4823, 0, 0.7227], ["Se", "4i", 0.0748, 0, 0.8902], ["Se", "4i", 0.0941, 0, 0.4226], ["Se", "4i", 0.2477, 0, 0.8823], ["Se", "4i", 0.4163, 0, 0.8456], ["Se", "4i", 0.4228, 0, 0.3489]], "relaxed_in": "r²SCAN", "starting_structure": "a guess, made by putting other elements into another crystal's structure, and relaxing or resizing it with learned potentials"}, "ground_state": {"method": "r²SCAN", "program": "dft", "energy_above_hull_meV_per_atom": 90, "magnetic_order": "ferromagnetic"}, "notes_on_the_results": {"notes": ["They are fitted to E = −Σ J e·e over pairs of unit vectors, so a positive J favours parallel spins. There are 16 couplings, out to 6.7 Å, which take in those of longer bonds. Of the couplings, 1 is too small to tell from none, and taken as none. The fit has no separate term for 3 bonds within that reach, the shortest at 6.27 Å, so their couplings are either missing or taken in by others. The model lacks a coupling between spins two steps apart along a row of neighbours, at 7.3 Å, which no order in a merely doubled cell can show. The fit misses the energies by 0.24 meV per spin, where those energies span 40 meV per spin.", "All of one atom's couplings add up to: Cr1 +38.7, Cr2 +14.3, Cr3 +77.8, Cr4 +70.5 meV.", "This order isn't quite stable in the model, but cooling it in UppASD finds nothing that is lower by a thousandth of its energy.", "In a classical Monte Carlo (UppASD) it orders at 144 K, against 265 K in mean field. In two directions or three the order has next to no stiffness against a slow twist, since its couplings are weak there, or cancel. The Monte Carlo's figure then rests on what little holds the order together, and on the shape of the sample that was simulated, so it isn't given as a value. Whether and where the real crystal orders would also depend on quantum fluctuations and on the anisotropy, which is left out.", "Since this order isn't stable in the model, it has no magnons.", "The remaining notes are on the crystal's structure and ground state.", "Calculated moments can open a gap as narrow as this crystal's in one that is really a metal, as r²SCAN's do in TaSe₂, though a real gap may also be wider."]}, "run_times": {"this_property": ["r²SCAN single point, 22 runs (spin-polarised): from 10 s (18 atoms, 60 k-points) to 45 s (36 atoms, 24 k-points) on 16 vCPUs, summing to 7.2 min.", "UppASD, classical Heisenberg Monte Carlo temperature scan with the model's ground state (6 spins and 37 couplings per cell, supercells of some thousands of spins): 27 s on 16 vCPUs (Intel Xeon).", "Together these used 2.0 vCPU-hours."]}}